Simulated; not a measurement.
{"formula": "BaCrF5", "space_group": "C2/c", "property": "electric field gradients and quadrupole couplings", "method": {"name": "r²SCAN+U (U = 1 eV on Cr)", "program": "dft", "known_error": "In our tests on 74 crystals, none a known magnet or with a U, 83 quadrupole couplings lay typically 10% from the measured ones, but small ones can be far off, and in four salts with nearly degenerate d orbitals Fe's Mössbauer splittings were mostly 1.6 to 3 times too large."}, "notes": ["The gradients are for atoms at rest. Vzz is the tensor's principal value of largest size. A coupling is the size of eQVzz/h, for the isotope's tabulated quadrupole moment Q (Stone, IAEA, INDC(NDS)-0833, 2021). A site's number counts its element's sites in the structure's order.", "The gradients are those of the magnetic state, whose order, uneven filling of the orbitals or slight distortion can give a site a gradient or an asymmetry that the structure's symmetry forbids. Where it makes a site's atoms differ, the largest is given. An NQR line leaves out the hyperfine field of that order, which would split it.", "The remaining notes are on the crystal's structure and ground state.", "In our tests on five chlorides and bromides, the gap in r²SCAN with a U was up to 1.5 eV too narrow. We have tested no fluoride, whose gap may be several eV too narrow.", "r²SCAN+U can choose the wrong magnetic order, or give one to a crystal that really has none."], "caution": "Some of these results are doubtful; see the notes after them.", "values": {"sites": {"Ba": {"Vzz_1e21_V_per_m2": -4.09, "asymmetry": 0.83, "Vzz_axis": "towards a neighbouring F", "isotope": "137Ba", "quadrupole_coupling_size_MHz": 23.3, "highest_NQR_line_MHz": 12.9}, "Cr": {"Vzz_1e21_V_per_m2": 7.09, "asymmetry": 0.78, "isotope": "53Cr", "quadrupole_coupling_size_MHz": 25.7, "highest_NQR_line_MHz": 14.1}, "F1": {"Vzz_1e21_V_per_m2": 12.6, "asymmetry": 0.32}, "F2": {"Vzz_1e21_V_per_m2": 8.24, "asymmetry": 0.28}, "F3": {"Vzz_1e21_V_per_m2": 8.86, "asymmetry": 0.09}}}, "structure": {"cell": {"a": 9.517, "b": 7.082, "c": 7.863, "beta": 112.54}, "sites": [["Ba", "4e", 0, 0.4514, 0.25], ["Cr", "4a", 0, 0, 0], ["F", "4e", 0, 0.0547, 0.25], ["F", "8f", 0.0207, 0.2661, -0.0267], ["F", "8f", 0.2119, 0.0296, 0.6017]], "relaxed_in": "r²SCAN+U (U = 1 eV on Cr)", "starting_structure": "a calculated one from the Open Quantum Materials Database"}, "ground_state": {"method": "r²SCAN+U", "program": "dft", "energy_above_hull_meV_per_atom": 95, "magnetic_order": "antiferromagnetic"}, "notes_on_the_results": {"notes": ["Where the asymmetry is near 1, Vzz's sign and axis say little.", "The remaining notes are on the crystal's structure and ground state.", "The crystal's relaxation moved far from the starting structure.", "The crystal lies 95 meV per atom above another structure of this formula, one from the Materials Project in space group P2_12_12_1.", "In rougher runs, whose k-points may differ, another magnetic order lies only 2.9 meV per Cr above the one that is given, and has a gap in r²SCAN+U that is about 0.4 eV narrower."]}, "run_times": {"this_property": ["r²SCAN+U single point with electric field gradients (14 atoms, 192 k-points, spin-polarised): 64 s on 16 vCPUs (Intel Xeon)."]}}